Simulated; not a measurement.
{"formula": "CaNb2O6", "space_group": "Pbcn", "property": "the electronic and static permittivities, Born charges and optical vibrations at Γ", "method": {"name": "the dielectric response, starting from the crystal as relaxed in HSE06", "program": "our DFT code", "run_in": "HSE06", "by_quantity": ["birefringence: HSE06, of the electrons alone, at long wavelengths; in size", "refractive index: HSE06, of the electrons alone, at long wavelengths"], "in_general": "Perturbation theory gives the electronic permittivity and, except in most magnets, the Born charges. Where it can't take the ground state's functional, another stands in. Harmonic vibrations give the ions' part. Against measurements, r²SCAN's electronic permittivity was typically 5% off (HSE06's 2%), at worst 31% high or 66% low, and the top frequency 3%. Across 120 crystals, r²SCAN's static permittivity was typically 4% off below 20, and 21% above. Our DFT code gives the electrons' response and force constants. A repeat uses VASP. Our own scripts take slopes where runs give only forces or Berry phases, impose symmetry and sum rules, find the modes, and apply Gonze and Lee's formulas.", "caveats": ["Our DFT code calculated the response to a field and the vibrations at Γ by perturbation theory in HSE06, for the relaxed crystal. The force constants come from a coarser k-mesh than usual, and are corrected by the change that r²SCAN shows between the two. The field's k-mesh was a little too coarse. So the response is corrected by two thirds of the change that r²SCAN shows from that mesh to a converged one, since HSE06's electronic permittivity changed by about that share in our tests."]}, "values": {"electronic_permittivity": 4.07, "static_permittivity": 19.2, "refractive_index": 2.017, "birefringence": 0.106, "lowest_optical_vibration_at_Γ_in_cm⁻¹": 56, "highest_vibration_at_Γ_without_the_longitudinal_shift_in_cm⁻¹": 932, "highest_vibration_at_Γ_with_the_longitudinal_shift_in_cm⁻¹": 932}, "structure": {"cell": {"a": 14.985, "b": 5.83, "c": 5.199}, "sites": [["Ca", "4c", 0, 0.216, 0.25], ["Nb", "8d", 0.1657, 0.3168, 0.7074], ["O", "8d", 0.0885, 0.1072, 0.6018], ["O", "8d", 0.1021, 0.4268, 1.0027], ["O", "8d", 0.2434, 0.3587, 0.3827]], "relaxed_in": "HSE06", "starting_structure": "a measured one from the Crystallography Open Database"}, "notes_on_the_results": {"notes": ["Our DFT code calculated the response to a field and the vibrations at Γ by perturbation theory in HSE06, for the relaxed crystal. The force constants come from a coarser k-mesh than usual, and are corrected by the change that r²SCAN shows between the two. The field's k-mesh was a little too coarse. So the response is corrected by two thirds of the change that r²SCAN shows from that mesh to a converged one, since HSE06's electronic permittivity changed by about that share in our tests. Uncorrected, its mean is 4.06.", "Electronic permittivity ε∞, with the ions held: 3.92 along a, 3.94 along b and 4.35 along c, with a mean of 4.07. Well below the gap and above the vibrations, the mean gives a refractive index of 2.017, and the birefringence is 0.106.", "Born charges in e, as means over directions: Ca +2.88 (principal values +2.48, +2.51 and +3.66), Nb +5.70 (principal values +4.64, +5.77 and +6.67), O1 −2.11 (principal values −3.80, −1.44 and −1.09), O2 −2.52 (principal values −4.16, −2.14 and −1.27), O3 −2.51 (principal values −4.48, −2.19 and −0.85).", "Static permittivity, with the ions free and the cell held: 17.4 along a, 16.8 along b and 23.3 along c, with a mean of 19.2. Of the 15.1 that the ions add to the mean, 2.16 comes from the vibration at 248 cm⁻¹ (kinetic energy 64% O and 27% Ca), 2.05 from that at 239 cm⁻¹ (50% O and 47% Nb) and 1.56 from that at 128 cm⁻¹ (54% O and 42% Ca). The lowest vibration that adds 0.1 or more is at 112 cm⁻¹ (43% O, 37% Nb and 20% Ca), and adds 0.43. The polar vibrations' mean frequency, weighted by what each adds and taken over inverse squares, is 214 cm⁻¹.", "Optical vibrations at Γ, without the longitudinal shift, run from 56 to 932 cm⁻¹, and number 105. The lowest one's kinetic energy is 64% Nb and 34% O, and the highest one's 85% O and 15% Nb. With the field that a long polar wave brings, the polar vibrations reach 931 cm⁻¹ at most, so the highest frequency is still the 932 of one that isn't polar."]}, "run_times": {"this_calculation": ["Our DFT code, HSE06 DFPT Γ-point phonons with their ground state (36 atoms, 12 k-points): 29 min on 32 vCPUs (Intel Xeon).", "Our DFT code, r²SCAN DFPT Γ-point phonons with their ground state, 2 runs (36 atoms): 8.4 min (12 k-points) and 14 min (24 k-points) on 16 vCPUs (Intel Xeon).", "Our DFT code, HSE06 single point (36 atoms, 9 k-points): 51 s on 16 vCPUs (AMD EPYC).", "Our DFT code, HSE06 DFPT permittivity and Born charges with their ground state (36 atoms, 9 k-points): 11 min on 16 vCPUs (AMD EPYC).", "Our DFT code, r²SCAN DFPT permittivity and Born charges with their ground state, 2 runs (36 atoms): 81 s (9 k-points) and 2.9 min (24 k-points, 96-point k-mesh for the field's response in a reduced basis) on 16 vCPUs.", "Together these used 26 vCPU-hours."]}}